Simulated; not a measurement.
{"material": "amorphous Zn₆₃Sn₃₇ oxide", "family": "amorphous oxide semiconductors", "design": {"base": "Sn", "second": "Zn", "second_percent": 63, "third": null, "third_percent": 0, "fourth": null, "fourth_percent": 0}, "nominal_atomic_percent": {"O": 57.81, "Sn": 15.61, "Zn": 26.58}, "method": "The learned potential PET-MAD-S 1.6 cooled 6 melts of about 101 atoms (starting temperature 3000 to 3700 K) at 67 to 81 K/ps, with its pressure corrected to DFT's, to 45% of their starting temperature, and then to 300 K in a few ps. r²SCAN+rVV10 then relaxed each glass's atoms and volume at 0 K. Springs kept the hot anions from pairing. So fast a quench leaves more disorder than a real glass has, and the composition may really crystallise or unmix. VASP then calculated the cells in r²SCAN+rVV10 at one k-point, without spin. A cell counts as relaxed if no force is over 0.15 eV/Å. A learned potential proposes how the ions follow a strain or a field, and directions in which it slides are pinned. That can leave one cell's modulus a fifth too high. The moduli are Voigt's averages, an upper bound. Neighbours are counted within 1.32 times the cation's usual distance to its three nearest anions, and their means are over the cations. The mean bond length averages each kind of bond's median. The formation energy is from the elements' crystals and molecules, whose runs had their own cutoff and k-meshes, with no correction. The electrons' responses are plain r²SCAN's. ε∞ is from our DFT code, by perturbation theory on a 3×3×3 mesh, with the cells as VASP had relaxed them. The ions' part of κ is VASP's, with Born charges from a finite field at one k-point. The spectrum is VASP's, of independent electrons on a 3×3×3 mesh, with the empty bands raised by HSE06's shift. Tauc's line is fitted where α is 30,000 to 200,000 per cm, and no gap is given where it ends well below the cells' lowest transitions. The index is at 633 nm, from our DFT code's ε∞, with that spectrum's dispersion.", "check_against_measurements": {"summary": "Against measurements on dense films and bulk glasses of oxides and oxynitrides, this method's mean error, and its root-mean-square error in a change, were: density 1% low and 5% (45 cases); Young's modulus 18% low and 21% (29 cases); index 1% high and 3% (34 cases); dielectric constant κ 3% low and 37% (76 cases); Tauc gap 13% low and 23% (31 cases, and 1 with no value). Over amorphous materials of all sorts, they were 1% high and 2% for 50 bond lengths, and 1% high and 13% for 53 coordination numbers. No formation energy or thermal conductivity was compared. Those cases had ε∞ from VASP's finite field at one k-point, so the index and κ with our DFT code's ε∞ haven't been compared with measurements.", "properties": {"density": {"bar": "met", "least_change_taken_as_resolved": "12%"}, "Young's modulus": {"bar": "missed, with an error in a change of 21% (23% among films), against a bar of 11% and 64% for predicting no change", "least_change_taken_as_resolved": "26%"}, "refractive index": {"bar": "missed, with an error in a change of 4.1% among films, against a bar of 3.5% and 19% for predicting no change", "least_change_taken_as_resolved": "7%"}, "dielectric constant κ": {"bar": "missed, with an error in a change of 37% (45% among films), against a bar of 15% and 90% for predicting no change", "least_change_taken_as_resolved": "57%"}, "mean bond length": {"bar": "missed, with an error in a change of 2.7% among films, against a bar of 2% and 22% for predicting no change", "least_change_taken_as_resolved": "4%"}, "mean coordination number": {"bar": "missed, with an error in a change of 13% (15% among films), against a bar of 10% and 69% for predicting no change", "least_change_taken_as_resolved": "17%"}}}, "density_g_per_cm3": {"mean": 6.165, "standard_error": 0.019, "cells": 6}, "youngs_modulus_gpa": {"mean": 115.232, "standard_error": 4.318, "cells": 6}, "refractive_index": {"mean": 2.154, "standard_error": 0.015, "cells": 4}, "static_dielectric_constant": {"mean": 14.519, "standard_error": 0.224, "cells": 4}, "mean_coordination": {"mean": 4.934, "standard_error": 0.031, "cells": 6}, "mean_bond_length_angstrom": {"mean": 2.029, "standard_error": 0.003, "cells": 6}, "formation_energy_ev_per_atom": {"mean": -1.664, "standard_error": 0.006, "cells": 6}, "reuss_lower_bound_on_youngs_modulus_gpa": 107.272, "neighbours": {"O": {"Sn": {"number": 1.567, "median_distance_angstrom": 2.068}, "Zn": {"number": 2.031, "median_distance_angstrom": 1.998}}, "Sn": {"O": {"number": 5.789, "median_distance_angstrom": 2.068}}, "Zn": {"O": {"number": 4.429, "median_distance_angstrom": 1.998}}}, "notes_on_the_results": {"remarks": ["HSE06's highest filled and lowest empty levels at Γ, which may be a defect's, lie 2.35, 2.40, 2.01, 1.82 eV apart in the cells. It puts the six levels on each side of the gap 1.22 eV further apart, on average, than r²SCAN does.", "No Tauc gap is given, since the fitted line ends below the cells' lowest transitions.", "The cells' own indices are 2.141, 2.128, 2.150, 2.194, and those cells' mean density is 6.169 g/cm³."]}, "run_times": ["r²SCAN response to a field in our DFT code, 4 runs (97 to 102 atoms): 26 to 31 s each on one H100."]}